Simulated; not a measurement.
{"molecule": "GaCpMe2", "what": "The cross section and rate for the ionisation of (cyclopentadienyl)dimethylgallium by electrons, with its polarisability, in the gas", "formula": "C7H11Ga", "ligands": {"Cp": "cyclopentadienyl", "Me": "methyl"}, "about": "Each species is calculated as one molecule in vacuum, in its lowest form found. Molecules are chosen to fill series, and some have never been made.", "series": ["The ions of MCpMe2, in the gas", "The ions of GaMe2X, in the gas", "The ions of GaCp₃₋ₙMeₙ, in the gas", "The ions of GaCpMeₙ, in the gas"], "method": {"structure": "The lowest form found of the neutral, a singlet, from starts that the learned potential OrbMol-v2 proposed. It was relaxed in ωB97X-D3(BJ), in PySCF.", "cross_section": "The binary-encounter-Bethe (BEB) model of Kim and Rudd (Phys. Rev. A 50, 3954), a formula with no fitted constant, on the binding and kinetic energies of Hartree–Fock orbitals from PySCF 2.15.1. Those are in def2-TZVP. The level with the largest share (100%) of the orbital that ωB97X-D3(BJ)'s ion lacks is moved to ωB97M-V's vertical ionisation energy, as is any that lies above that, and the others keep Hartree–Fock's energies, which are often too deep. The rates depend strongly on those levels, so they're rougher than the peak. It's the total over all the ions that a collision gives, but leaves out excitation followed by autoionisation. Orbitals of like energies are listed together. Atoms beyond Ne have that basis uncontracted, and SBKJC core potentials, after Huo and Kim (Chem. Phys. Lett. 319, 576). Ionisation from those cores is left out.", "on_G₀W₀'s_levels": "The same sum, on ωB97X-D3(BJ)'s orbitals in that basis, with their binding energies from PySCF's G₀W₀ (density-fitted, by analytic continuation), and with no level moved. Each estimates a band of the photoelectron spectrum, without spin–orbit coupling, though beyond about 20 eV a real band often breaks up into satellites. Levels that DFT puts deeper than 40 eV only keep DFT's energies, and are marked so. A level's make-up is Löwdin's, in the free atoms' orbitals.", "dipole_and_polarisability": "ωB97M-V without its VV10 term, in PySCF, with all electrons in x2c-TZVPPall and diffuse functions. The polarisability is the electronic part alone, from the dipole in small static fields."}, "checks_against_measurements": ["On 13 measured peak cross sections of main-group molecules (etchants, CO2 and halides of Si, Ga, Ge and Sn), BEB on Hartree–Fock's levels is off by a mean of 1.54 Å² (20.6%), and it misses the limits that were set beforehand (20% in values, 50% in their differences, and 85% of those with the right sign). Its mean signed error is -9.8%, and its largest is 3.71 Å². Its differences between related molecules are 38% off, and 10 of the 11 that are clearly not zero have the right sign. On those 13, BEB on G₀W₀'s levels is off by 22.7%, and misses the limits too. On 7 more (alcohols, oxides of nitrogen and C2H2), which are too few to judge, the two are off by 12.5% and 20.6%, or 16.1% and 19.5% with a rough value for SiMe4.", "The rates, and the cross sections away from the peak, aren't checked.", "On 240 measured photoelectron bands up to 20 eV, of 50 small closed-shell molecules with no metal (matched in order), G₀W₀ is off by a mean of 0.24 eV (1.6%) and at most 1.0 eV, which passes the limit of 3% that was set beforehand. On 58 measured first bands of closed shells, many with heavy atoms, G₀W₀ is off by a mean of 0.15 eV (1.3%) and at most 0.5 eV, which passes the limit of 3% that was set beforehand. Radicals' aren't checked.", "On 16 measured polarisabilities (of hydrides, halides, three metallocenes and OsO4), ωB97M-V is off by a mean of 0.31 Å³ (3.6%), which passes the limit of 6% that was set beforehand, as do its trends. It had no case like this one, so this counts as unchecked."], "vertical_ionisation_energy_eV": {"ωB97M-V": 8.31, "PBE0-D3(BJ)": 8.19, "r²SCAN-D4": 8.1, "B2GP-PLYP-D3(BJ)": 8.32, "CCSD(T)": 8.37}, "Hartree–Fock_orbitals_[binding_eV,kinetic_eV,electrons]": [[8.5, 30.6, 4, "moved to the ionisation energy"], [10.5, 33.7, 2], [12.4, 30.5, 2], [14.2, 36.0, 4], [14.5, 27.2, 6], [14.6, 29.8, 2], [14.8, 26.2, 2], [14.9, 34.4, 2], [16.0, 24.5, 2], [19.0, 26.1, 2], [20.0, 36.0, 4], [24.8, 37.8, 4], [26.0, 42.8, 4], [31.1, 229.9, 2], [31.4, 345.5, 8], [32.0, 164.8, 2], [122.6, 166.7, 6], [178.6, 88.6, 2], [305.3, 435.9, 14]], "BEB_cross_section_Å²": {"10 eV": 0.729, "12 eV": 1.72, "15 eV": 3.48, "20 eV": 7.78, "30 eV": 13.9, "50 eV": 19.0, "70 eV": 20.0, "100 eV": 19.4, "200 eV": 15.4, "500 eV": 9.19, "1000 eV": 5.65}, "its_peak": {"eV": 72, "Å²": 20.0}, "BEB_rate_coefficient_for_Maxwellian_electrons_m³_per_s": {"kT = 2 eV": {"value": 9e-16, "with_the_methods'_highest_and_lowest_ionisation_energies": [8.7e-16, 1e-15]}, "kT = 3 eV": {"value": 5.6e-15, "with_the_methods'_highest_and_lowest_ionisation_energies": [5.5e-15, 6.1e-15]}, "kT = 5 eV": {"value": 3.1e-14, "with_the_methods'_highest_and_lowest_ionisation_energies": [3e-14, 3.2e-14]}, "kT = 10 eV": {"value": 1.5e-13, "with_the_methods'_highest_and_lowest_ionisation_energies": [1.4e-13, 1.5e-13]}}, "on_G₀W₀'s_levels": {"G₀W₀_levels_[binding_eV,kinetic_eV,electrons,make-up]": [[8.4, 33.4, 4, "91% C 2p"], [10.0, 35.9, 2, "74% C 2p"], [11.6, 32.7, 2, "75% C 2p"], [12.9, 37.0, 4, "78% C 2p"], [13.4, 34.6, 4, "69% C 2p, 27% H 1s"], [13.7, 28.4, 4, "60% C 2p, 36% H 1s"], [13.9, 25.9, 4, "60% C 2p, 34% H 1s"], [14.5, 25.3, 2, "71% C 2p"], [17.2, 26.8, 2, "58% C 2p, 29% H 1s"], [17.8, 37.3, 4, "48% C 2p, 25% C 2s"], [21.7, 49.8, 4, "48% C 2s, 36% H 1s"], [22.2, 49.3, 4, "52% C 2s, 28% C 2p"], [25.4, 340.4, 10, "96% Ga 3d"], [26.6, 45.2, 2, "62% C 2s, 23% C 2p"], [104.8, 165.6, 6, "100% Ga 3p", "DFT's"], [155.7, 87.9, 2, "99% Ga 3s", "DFT's"], [279.3, 435.5, 14, "99% C 1s", "DFT's"]], "BEB_cross_section_Å²": {"10 eV": 0.612, "12 eV": 1.67, "15 eV": 4.07, "20 eV": 8.98, "30 eV": 15.9, "50 eV": 21.3, "70 eV": 22.3, "100 eV": 21.5, "200 eV": 17.1, "500 eV": 10.2, "1000 eV": 6.24}, "its_peak": {"eV": 71, "Å²": 22.3}, "BEB_rate_coefficient_for_Maxwellian_electrons_m³_per_s": {"kT = 2 eV": 9e-16, "kT = 3 eV": 6e-15, "kT = 5 eV": 3.4e-14, "kT = 10 eV": 1.6e-13}, "agreement": "Its first level, at 8.40 eV, is 1% above ωB97M-V's vertical ionisation energy. Its peak is 11% above that on Hartree–Fock's levels, and its rate at kT = 3 eV is 7% above theirs."}, "in_ωB97M-V": {"dipole_moment_D": 1.01, "mean_polarisability_Å³": 16.5}, "atoms_in_ωB97X-D3(BJ)_Å": "Ga 0.000 0.000 0.000; C 0.303 -0.021 -2.146; C -0.900 0.578 -2.601; C -1.950 -0.342 -2.442; C -1.435 -1.523 -1.879; C -0.039 -1.363 -1.685; H 1.317 0.350 -2.308; H -0.988 1.596 -2.986; H -3.003 -0.147 -2.654; H -2.009 -2.412 -1.611; H 0.679 -2.150 -1.449; C 1.718 -0.108 0.960; H 2.518 -0.528 0.331; H 2.038 0.891 1.299; H 1.623 -0.739 1.859; C -1.668 0.685 0.755; H -1.526 1.727 1.085; H -1.943 0.093 1.643; H -2.496 0.651 0.036", "run_times": ["ωB97X-D3(BJ) relaxations of a neutral species, with its vibrations, and its single points in four functionals and with spin–orbit coupling, and its ions at that structure, its Hartree–Fock orbitals and its dipole in small fields, in PySCF (19 atoms): 1,173 s on 8 vCPUs (AMD EPYC).", "ωB97X-D3(BJ) single points of a neutral and its cation, with the neutral's Hartree–Fock orbitals and G0W0 levels, in PySCF (19 atoms): 189 s on 8 vCPUs (AMD EPYC)."]}